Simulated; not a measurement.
{"formula": "BaHfN2", "space_group": "P4/nmm", "property": "doping limits", "method": {"name": "r²SCAN supercells of the charged native defects, at one k-point, corrected for their size, and set against HSE06's band edges", "program": "VASP 6.6.1, with our DFT code for the band edges and the permittivity, and pydefect 0.10.1 for the correction", "known_error": "Where two crystals' limits differed by 0.75 eV or more, the one with the lower value had reached the higher measured carrier density in 26 of 26 p-type pairs, mostly against three oxides, and 36 of 47 n-type ones, and in wide gaps the limits can be too hopeful by 0.7 eV or more."}, "notes": ["The limits are from vacancies of Ba, Hf and N; interstitial Ba, Hf and N; the antisites N on Ba, N on Hf, Ba on N, Hf on N, Hf on Ba and Ba on Hf. Net charges are in brackets, with any spin. With its electrons paired, each is taken at its usual charges, or, if it has none, at growing charges of both signs, up to one that is too great for it, and beyond 4 only as far as its ions' full charges lead. Unpaired electrons are tried where one of those states has a level for them. A listed state needn't be the defect's stable one anywhere in the gap, and at a high charge may include carriers that the host traps beside it. The supercell has 64 atoms, and its images lie 11.7 Å apart. There, at one mean-value k-point, away from Γ, VASP relaxed 125 defect structures with PBEsol, and then, with r²SCAN, each defect's best at each charge that it held. A relaxation stops, often at its first step in the second functional, once it is predicted to gain under 4 meV more in the first or 8 meV in the second, and that gain is counted. One that runs out of steps may have up to 50 meV left. The size correction (after Kumagai and Oba) uses a static permittivity of 20 to 31 by axis.", "A limit is the Fermi level at which the first of these native defects costs nothing, and says nothing of whether a dopant dissolves or is shallow.", "The remaining notes are on the crystal's structure and ground state.", "The gap in r²SCAN is typically 20 to 30% too narrow, by our tests."], "values": {"host_band_gap_eV": 2.29, "p_type_limit_above_valence_band_eV": 0.3, "n_type_limit_below_conduction_band_eV": -0.91, "growth_for_these_limits": "the best for each doping"}, "structure": {"origin_choice": 2, "cell": {"a": 4.132, "c": 8.394}, "sites": [["Ba", "2c", 0.25, 0.25, 0.3486], ["Hf", "2c", 0.25, 0.25, 0.9145], ["N", "2a", 0.75, 0.25, 0], ["N", "2c", 0.25, 0.25, 0.679]], "relaxed_in": "r²SCAN", "starting_structure": "a calculated one from the Materials Project"}, "ground_state": {"method": "r²SCAN", "program": "our DFT code", "energy_above_hull_meV_per_atom": 0, "magnetic_order": "none"}, "notes_on_the_results": {"notes": ["Aligned by the mean electrostatic potential, HSE06's valence-band top lies 0.46 eV below r²SCAN's, and its conduction-band bottom 0.12 eV above r²SCAN's, whose gap is 1.70 eV with the supercell's settings. These values leave out spin–orbit coupling, which narrows the ground state's gap by 0.07 eV. The chemical potentials are bounded by the crystal's competing phases, calculated in our DFT code with r²SCAN at 0 K, and by N₂ at 1000 K and 1 bar, with free energies from CODATA and the NIST-JANAF tables. Any lower form of its own formula is ignored.", "p-type limit: 0.30 eV, counted from the valence-band top into the gap. With the Fermi level there, the N vacancy (2+, spin 1/2) and interstitial Hf (4+) cost nothing. By HSE06's edges that is too near the edge to tell whether p-type doping is hindered. This is in the growth that favours p-type doping most, with chemical potentials, counted from the elements at 0 K, of −0.38 eV for Ba, −3.86 eV for Hf and −1.03 eV for N, in equilibrium with N₂ gas at 1000 K and 1 bar and solid Ba₅Hf₂N₆ (structure by analogy).", "In that growth, with the Fermi level at the valence-band top, the formation energies, in the order in which the donors would pin it, are −0.59 eV for the N vacancy (2+, spin 1/2), −1.16 eV for interstitial Hf (4+), 0.55 eV for Hf on N (5+), 0.82 eV for Hf on N (6+, spin 1/2), 0.89 eV for Ba on N (4+, spin 1/2), 0.74 eV for the N vacancy (3+), 0.72 eV for Hf on Ba (2+), 0.86 eV for interstitial Ba (2+), 1.33 eV for interstitial N (3+), 0.46 eV for the N vacancy (+), 1.59 eV for Ba on N (3+), 4.23 eV for Hf on N (7+), 1.71 eV for interstitial N (2+, spin 1/2), 4.96 eV for Ba on N (5+), 5.49 eV for N on Ba (4+, spin 1/2), 4.18 eV for Hf on N (3+, spin 1), 1.48 eV for interstitial N (+, spin 1), 5.51 eV for N on Ba (3+), 6.04 eV for N on Ba (2+, spin 1/2), 8.00 eV for Hf on N (2+, spin 1/2), 5.01 eV for N on Hf (+), 5.29 eV for N on Ba (+), 6.74 eV for Ba on N (+) and 9.58 eV for Hf on N (+). Where a defect costs more at a greater charge, by these energies it never takes that charge with the Fermi level in the gap. For a lower form of Hf on N (7+) and Hf on N (4+) there is only a rough estimate from PBEsol, by which each would pin the Fermi level later. Around the N vacancy (2+, spin 1/2), its nearest Hf (at first 1.98 Å away) moves about 0.15 Å outwards.", "n-type limit: −0.91 eV, counted from the conduction-band bottom into the gap, and so inside the band. Only with the Fermi level there would the Ba vacancy (2−) and the Hf vacancy (4−) cost nothing. This is in the growth that favours n-type doping most, with chemical potentials, counted from the elements at 0 K, of 0.00 eV for Ba, −1.37 eV for Hf and −2.47 eV for N, in equilibrium with elemental Ba and solid HfN from OQMD.", "In that growth, with the Fermi level at the conduction-band bottom, the formation energies, in the order in which the acceptors would pin it, are 1.83 eV for the Ba vacancy (2−), 3.66 eV for the Hf vacancy (4−), 3.38 eV for interstitial N (3−), 7.06 eV for N on Hf (5−), 4.29 eV for the Hf vacancy (3−, spin 1/2), 2.87 eV for Ba on Hf (2−), 6.59 eV for N on Hf (4−, spin 1/2), 3.53 eV for interstitial N (2−, spin 1/2), 5.38 eV for N on Ba (3−), 6.21 eV for N on Hf (3−, spin 1), 5.33 eV for N on Ba (2−, spin 1/2), 8.84 eV for Hf on N (3−), 3.04 eV for interstitial N (−), 6.78 eV for N on Hf (2−, spin 1/2), 3.73 eV for Ba on Hf (−, spin 1/2), 3.92 eV for the Ba vacancy (−, spin 1/2), 8.34 eV for Hf on N (2−, spin 1/2), 6.06 eV for N on Ba (−), 7.07 eV for Ba on N (−), 7.57 eV for N on Hf (−) and 8.41 eV for Hf on N (−, spin 1). Where a defect costs more at a greater charge, by these energies it never takes that charge with the Fermi level in the gap. Around the Ba vacancy (2−), its 5 nearest N (at first 2.77 to 2.93 Å away) move about 0.15 Å outwards.", "N on Hf (3+) and N on Hf (2+) are left out, since each doesn't hold that charge here, and takes electrons from the valence band or from distant atoms. Ba on N (2+), the N vacancy (3−), the N vacancy (−), the N vacancy (2−), N on Ba (5−), N on Ba (4−), N on Hf (7−), N on Hf (6−), Ba on N (3−) and Ba on N (2−) are left out, since each doesn't hold that charge here, and gives electrons to the conduction band or to distant atoms. Whether a defect holds a charge was tested only in PBEsol or r²SCAN, so a state that is left out might be held with the Fermi level between r²SCAN's band edge and HSE06's. Both limits lie beyond r²SCAN's own band edges, so such a state could pin the Fermi level sooner. A hole or an electron in a wide orbital that is made of a band's own states is taken to move with that band's edge from r²SCAN to HSE06. The formation energies above include that change, which is 0.46 eV for interstitial N (2+, spin 1/2), 0.25 eV for Hf on N (3+, spin 1) and 0.46 eV for the Ba vacancy (−, spin 1/2). Far inside a band, a charge state that wasn't calculated can form first. So may one that the defect doesn't hold at the band's edge. Such a limit can therefore be too hopeful, by up to about 1 eV."]}, "run_times": {"this_property": ["Our DFT code, r²SCAN single point (8 atoms, 64 k-points): 10 s on 4 vCPUs (Intel Xeon Platinum 8488C).", "Our DFT code, HSE06 single point with band energies (8 atoms, 64 k-points, bands at 1 k-point): 25 s on 16 vCPUs (AMD EPYC).", "Our DFT code, r²SCAN single point with band energies (8 atoms, 128 k-points, bands at 4 k-points): 8 s on 4 vCPUs (AMD EPYC).", "Our DFT code, r²SCAN DFPT Γ-point phonons, permittivity and Born charges with their ground state (8 atoms, 100 k-points, further k-points of its own for the field's response): 25 s on 16 vCPUs (AMD EPYC).", "pydefect, finite-size charge corrections, 176 runs: 2 to 4 s each on 4 vCPUs, summing to 6.5 min.", "Its runs, timed or not, include those on the perfect crystal, and any on an element, but not those behind its hull of competing phases."]}}